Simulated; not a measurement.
{"formula": "Ca3Ag5", "space_group": "P-62m", "property": "electric field gradients and quadrupole couplings", "method": {"name": "r²SCAN", "program": "dft", "known_error": "In our tests on 74 crystals, 83 quadrupole couplings of various elements lay typically 10% from the measured ones, and within 25% four times in five, though small ones can be far off."}, "notes": ["The gradients are for atoms at rest. Vzz is the tensor's principal value of largest size. A coupling is the size of eQVzz/h, for the isotope's tabulated quadrupole moment Q (Stone, IAEA, INDC(NDS)-0833, 2021). A site's number counts its element's sites in the structure's order."], "caution": "Some of these results are doubtful; see the notes after them.", "values": {"sites": {"Ca": {"Vzz_1e21_V_per_m2": 1.4, "asymmetry": 0.62, "Vzz_axis": "at right angles to c", "isotope": "43Ca", "quadrupole_coupling_size_MHz": 1.38, "highest_NQR_line_MHz": 0.283}, "Ag1": {"Vzz_1e21_V_per_m2": 8.0, "asymmetry": 0.0}, "Ag2": {"Vzz_1e21_V_per_m2": 9.48, "asymmetry": 0.84}}}, "structure": {"cell": {"a": 7.239, "c": 4.215}, "sites": [["Ca", "3f", 0.3727, 0, 0], ["Ag", "2d", "1/3", "2/3", 0.5], ["Ag", "3g", 0.7668, 0, 0.5]], "relaxed_in": "r²SCAN", "starting_structure": "a calculated one from the Alexandria database"}, "ground_state": {"method": "r²SCAN", "program": "dft", "energy_above_hull_meV_per_atom": 27, "magnetic_order": "none"}, "notes_on_the_results": {"notes": ["At Ag1 and Ag2, a coarser mesh of k-points may change the gradient by up to a quarter, or by 0.04 × 10²¹ V/m² where it is small.", "Where the asymmetry is near 1, Vzz's sign and axis say little."]}, "run_times": {"this_property": ["r²SCAN single point with electric field gradients (8 atoms, 2,736 k-points): 15 s on 16 vCPUs (AMD EPYC).", "r²SCAN single point with electric field gradients (8 atoms, 1,215 k-points): 38 s on 4 vCPUs (AMD EPYC).", "Together these used 6.5 vCPU-minutes."]}}